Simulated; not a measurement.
{"fragment": "Hf(HN(CH3)2)(N(CH3)2)3N", "formula": "HfC8H25N5", "face": "HfN(100)", "about": "Part of a network of reactions for the thermal atomic layer deposition of HfN on itself. The slab was cut from the crystal at rev-vdW-DF2's lattice (a = 4.529 Å), and is 6.9 Å thick, with its lowest 50% of atoms held and Hf and N outermost. In rev-vdW-DF2 it had the lowest surface energy of 6 endings with the film's own formula, of 6 low-index faces that aren't polar, each in its smallest cell. In rev-vdW-DF2's tests of this slab with Cl, CO and an adatom, a finer k-mesh than the energies' moved an energy of adsorption by up to 0.02 eV (1.1%), a wider cell (where the site was the same) by 0.01 eV (0.6%), and more held layers by 0.07 eV (3.0%), where the percentages are of those energies' mean size. Its low work function can bring the program's warning of density in the vacuum, but 7.5 Å more vacuum moved the energies of NH₃, NH₂ and Br by at most 0.001 eV (0.1% of their binding). Vibrations are taken on a rigid slab, so by the reduced mass the stretch of a bond to one of its N, other than H's, can be a quarter or more too low.", "method": "Plane-wave PAW DFT. rev-vdW-DF2 made the structures and vibrations, from starts that learned potentials proposed, and r²SCAN+rVV10, optB88-vdW and RPBE are single points on those structures. optB88-vdW is close kin to rev-vdW-DF2, so their agreement shows little, and RPBE has no dispersion, so it binds large fragments too weakly. A star marks what is adsorbed. Each fragment is alone in its cell on a clean face, where a film that grows is crowded and rough. Energies are electronic, with no zero-point energy unless they say so. The slab is Hf60N60, with its lowest 60 atoms held, in a cell of 1.54 nm² by 27.5 Å, with a dipole correction. Its k-mesh is 2×2 shifted for structures and 3×3 shifted for energies, which are extrapolated from a Gaussian smearing of 0.2 eV. Each energy had a search for lower electronic states. rev-vdW-DF2's also tested for a magnet, and the other methods have spin only where it found one. Free molecules and solids were relaxed in rev-vdW-DF2 too, in cells and meshes of their own, and each method has one cutoff for them and the slab. Atoms count as bonded within 1.22 times the sum of their covalent radii plus 0.1 Å, and hollows of different stacking aren't told apart. Wavenumbers are with the slab held still, so by the reduced mass the stretch of a bond to one of its atoms is too low, by up to about half where that atom is much the lighter.", "search": "The learned potential PET-MAD relaxed 112 starts, which were made by docking it at random sites. It then tried 96 changes to the lowest. Another learned potential relaxed 144 more starts. DFT relaxed 2 of the proposed structures.", "known_errors": ["Against 9 binding energies of H, O and small molecules on Ru, Rh and Ir, derived from measurements, the mean absolute error was 0.33 eV (29% of the mean size) in rev-vdW-DF2, 0.49 (43%) in r²SCAN+rVV10, 0.33 (29%) in optB88-vdW and 0.29 (25%) in RPBE. In rev-vdW-DF2, all of them were too strong. RPBE's error is mostly that of NH₃ and two alkanes, which it binds too weakly or not at all. In rev-vdW-DF2, 7 differences between them of over 0.2 eV (0.61 on average) were 25% off, and 100% had the right sign. So rev-vdW-DF2 missed our pass mark (0.2 eV and 25%, with differences under 50% off and 85% right in sign). Trends between faces are barely tested. No measured case had a halogen, a precursor or a large ligand, or was on Mo or a compound.", "In all 26 whole reactions that were checked against tabulated enthalpies (of metal halides, carbonyls and RuO₄), all four methods put the way from the gaseous precursor to the film too far uphill, by a mean 1.6 to 1.9 eV a molecule (47% to 57% of the mean size). Their spread doesn't show this error, and how it's shared among the steps is unknown.", "A random 75 early fragments were searched again, about three times as hard and from another seed. In rev-vdW-DF2 that found a state over 0.1 eV lower (3% of a mean formation energy) in 6 of them, by at most 0.8 eV. The larger ones among them had had about 50 to 65 starts on PET-MAD, where later ones have 112."], "first_starts_that_became_something_else_on_PET-MAD": {"Hf(CH3N(CH3)N)(HN(CH3)2)(N(CH3)2)2*": 11, "Hf(N(CH3)2)3N* + HN(CH3)2*": 10, "Hf(HN(CH3)2)(N(CH3)2)2N* + N(CH3)2*": 3, "Hf(N(CH3)2)4(NH)*": 1, "others": 2}, "formation_energy_eV": {"reaction": "Hf(solid) + 8 CH4(g) + 5 NH3(g) → Hf(HN(CH3)2)(N(CH3)2)3N* + 11 H2(g)", "rev-vdW-DF2": 1.36, "r²SCAN+rVV10": 1.29, "optB88-vdW": 0.53, "RPBE": 6.62, "range": "6.09 eV, 249% of their mean size (0.83 eV without RPBE)", "signs": "agree"}, "in_rev-vdW-DF2": {"bonded": "Hf to 4 Hf and 1 N; N to 1 Hf (×4)", "bonds_to_the_slab_Å": {"Hf1–N(s)": [2.21], "Hf1–Hf(s)": [3.08, 3.24, 3.26, 3.33], "N16–Hf(s)": [2.29], "N25–Hf(s)": [2.33], "N34–Hf(s)": [2.37], "N39–Hf(s)": [1.98]}, "own_bonds_Å": {"Hf1–N6": 2.42, "C2–N6": 1.48, "N6–C8": 1.48, "Hf1–N16": 2.68, "C12–N16": 1.46, "N16–C17": 1.46, "Hf1–N25": 2.44, "C21–N25": 1.47, "N25–C26": 1.47, "Hf1–N34": 2.33, "C30–N34": 1.47, "N34–C35": 1.47, "Hf1–N39": 1.91}, "bader_charge_e": -1.44, "bader_charges_e": {"Hf1": 2.14, "C2": 0.3, "N6": -1.02, "C8": 0.31, "C12": 0.31, "N16": -1.18, "C17": 0.3, "C21": 0.3, "N25": -1.19, "C26": 0.31, "C30": 0.3, "N34": -1.19, "C35": 0.3, "N39": -1.43}, "work_function_eV": {"clean": 2.87, "with_it": 2.22}, "d_band_centre_of_the_bonded_atoms_when_clean_eV": 1.44, "largest_move_of_a_slab_atom_Å": 0.34, "wavenumbers_cm-1": "50 65 67 82 90 95 95 109 129 133 140 157 169 176 178 193 199 212 214 220 226 238 247 258 265 269 276 302 321 324 327 354 361 389 413 419 427 483 508 533 610 730 879 894 901 910 956 997 1007 1010 1015 1046 1060 1061 1064 1078 1085 1090 1100 1106 1108 1111 1176 1179 1188 1190 1231 1350 1354 1356 1378 1380 1386 1391 1397 1401 1408 1413 1416 1419 1423 1429 1433 1436 1443 1446 1448 1449 1452 1457 1462 1478 2685 2690 2701 2791 2798 2819 2830 2834 2844 2847 2860 2881 2909 2917 2941 2947 3009 3017 3045 3048 3058 3071 3096 3163 3331", "poses_and_their_eV_above_it_on_the_structures_mesh": [["Hf to 4 Hf and 1 N; N to 1 Hf (×4)", 0.0], ["Hf to 3 Hf and 1 N; N to 1 Hf (×3)", 0.72]], "structure_Å": "Hf1 0.00 0.00 2.28; C2 1.00 -0.81 5.29; H3 0.83 -1.05 6.36; H4 1.29 -1.70 4.73; H5 1.82 -0.09 5.22; N6 -0.21 -0.21 4.68; H7 -0.96 -0.91 4.74; C8 -0.64 0.98 5.44; H9 0.15 1.74 5.38; H10 -0.82 0.74 6.50; H11 -1.55 1.40 5.00; C12 -3.33 0.74 2.89; H13 -3.26 -0.32 2.65; H14 -4.32 1.11 2.53; H15 -3.36 0.85 4.00; N16 -2.23 1.48 2.28; C17 -2.47 2.87 2.69; H18 -2.29 3.04 3.77; H19 -3.53 3.16 2.49; H20 -1.82 3.57 2.15; C21 -0.29 -3.19 2.83; H22 0.74 -3.00 2.54; H23 -0.62 -4.20 2.47; H24 -0.35 -3.26 3.94; N25 -1.18 -2.13 2.32; C26 -2.50 -2.49 2.86; H27 -2.61 -2.27 3.95; H28 -2.69 -3.58 2.74; H29 -3.33 -1.98 2.34; C30 0.85 3.25 2.90; H31 0.81 3.24 4.01; H32 1.57 4.04 2.62; H33 -0.14 3.54 2.53; N34 1.27 1.95 2.35; C35 2.64 1.76 2.84; H36 3.31 2.58 2.48; H37 2.69 1.82 3.95; H38 3.04 0.79 2.53; N39 1.63 -0.99 2.15; Hf(s) -2.09 1.24 0.01; Hf(s) 1.12 2.00 -0.01; Hf(s) -1.26 -1.96 0.00; Hf(s) 1.93 -1.18 0.20; N(s) -0.10 0.05 0.07"}, "run_times": ["a search for a fragment's poses with the learned potential PET-MAD (159 atoms): 2,711 s on 16 vCPUs (Intel Xeon).", "relaxations with a learned potential, and not DFT (159 atoms): 43 s on one shared H100.", "rev-vdW-DF2 relaxation of a slab, 3 runs (120 to 159 atoms): 125 to 1,458 s each on 16 vCPUs (AMD EPYC).", "a run of the DFT code that needed more memory, 2 runs (120 to 159 atoms): 345 to 397 s each on 16 vCPUs (AMD EPYC, Intel Xeon).", "rev-vdW-DF2 single point on a slab, with a search for lower electronic states, 2 runs (120 to 159 atoms): 1,002 to 1,102 s each on 32 vCPUs (Intel Xeon).", "r²SCAN+rVV10 single point on a slab, with a search for lower electronic states, 2 runs (120 to 159 atoms): 927 to 994 s each on 16 vCPUs (Intel Xeon).", "optB88-vdW single point on a slab, with a search for lower electronic states, 2 runs (120 to 159 atoms): 323 to 335 s each on 16 vCPUs (AMD EPYC, Intel Xeon).", "RPBE single point on a slab, with a search for lower electronic states, 2 runs (120 to 159 atoms): 178 to 226 s each on 16 vCPUs (AMD EPYC, Intel Xeon).", "rev-vdW-DF2 single point on a slab, with a search for lower electronic states (120 atoms): 122 s on 16 vCPUs (AMD EPYC).", "rev-vdW-DF2 force constants of an adsorbate by finite differences in the DFT code, 7 runs (159 atoms): 1,659 to 3,884 s each on 16 vCPUs (AMD EPYC, Intel Xeon)."]}